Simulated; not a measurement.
{"formula": "Li6U2ZrN6", "space_group": "P-31m", "property": "band gap", "method": {"name": "HSE06, without phonons or spin–orbit coupling", "program": "dft", "known_error": "In our tests HSE06 left no gap in two magnets that are measured to have one of about 1 eV or more."}, "notes": ["The calculation keeps the crystal's symmetry, so it could miss a gap that needs orbitals or charges to order, or atoms to pair.", "The remaining notes are on the crystal's structure and ground state.", "A partly filled 5f shell has several states in r²SCAN, and a calculation can end in one that is up to 0.1 eV per atom above the lowest, with another gap and another ranking of the magnetic orders. In our tests, r²SCAN's volumes for metals with moments on uranium ran from 4% too small to 7% too large. In our tests against measurement, r²SCAN bound U₂N₃ too strongly, by 0.12 to 0.15 eV per atom, though it had UN's formation energy right.", "DFT can miss strong correlation in the 5f bands of uranium, so the real states at the Fermi level may be quite different.", "r²SCAN can give a metal moments that are too large, or that the real one lacks, and can choose the wrong order."], "caution": "The crystal's structure or ground state is in some doubt; see the notes after the results.", "values": {"band_gap_eV": 0.0}, "structure": {"cell": {"a": 5.955, "c": 5.457}, "sites": [["Li", "6k", 0.327, 0, 0.3917], ["U", "2c", "1/3", "2/3", 0], ["Zr", "1a", 0, 0, 0], ["N", "6k", 0.3267, 0, 0.7748]], "relaxed_in": "r²SCAN", "starting_structure": "a calculated one, made by putting other elements into a structure from the Materials Project or the Crystallography Open Database and relaxing it with the learned potential PET-OMat"}, "ground_state": {"method": "r²SCAN", "program": "dft", "energy_above_hull_meV_per_atom": 33, "band_gap_eV": 0.0, "band_gap_with_spin_orbit_eV": 0.0, "magnetic_order": "antiferromagnetic"}, "notes_on_the_results": {"notes": ["The bands touch, cross or nearly do, so any gap is under 0.05 eV.", "The band edges aren't followed once the gap has closed, so how far the bands overlap or have crossed is unknown.", "The remaining notes are on the crystal's structure and ground state.", "The ground state's moments on uranium are the spins alone, without the orbital moments that spin–orbit coupling brings. The real moments on uranium, and their order, may be quite different, and in many such metals they vanish."]}, "run_times": {"this_property": ["HSE06 single point with band energies (30 atoms, 48 k-points, bands at 5 k-points, spin-polarised): 13 min on 16 vCPUs (Intel Xeon).", "PBEsol+U single point, 7 runs (30 atoms, 12 k-points, spin-polarised): 6 s to 4.5 min each on 4 vCPUs (AMD EPYC), summing to 12 min.", "PBEsol+U search for the lowest filling of the orbitals (30 atoms, 12 k-points, spin-polarised, light settings): 2.8 min on 4 vCPUs (AMD EPYC).", "HSE06 single point with band energies, with its SCF unconverged, 6 runs (30 atoms, 48 k-points, bands at 5 k-points, spin-polarised): 96 s to 6.2 min each on 32 vCPUs, summing to 21 min.", "Together these used 16 vCPU-hours."]}}